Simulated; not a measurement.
{"material": "amorphous Ge₃₀S₅₀Se₂₀", "nominal_atomic_percent": {"Ge": 30.0, "S": 50.0, "Se": 20.0}, "how_its_cells_were_made": "A learned potential (a NEP) cooled 6 melts of about 100 atoms (starting temperature 1200 K) at 0.7 K/ps, under 0.3 GPa, and another, PET-MAD, annealed them. VASP, in r²SCAN+rVV10 without spin, then relaxed each glass's atoms and volume at 0 K. The melts were cooled under a load, which was chosen to bring six trial glasses near their measured densities. So fast a quench leaves more disorder than a real glass has, and the composition may really crystallise or unmix.", "cell": "Number 4 of 6. One cell's values scatter about the glass's.", "atoms_in_the_cell": {"Ge": 30, "S": 50, "Se": 20}, "structure": {"method": "A learned potential's quench, last relaxed in r²SCAN+rVV10 by our DFT code.", "cubic_cell_side_angstrom": 14.335, "positions_angstrom": {"Ge": [[11.44, 2.07, 5.18], [12.46, 7.84, 12.21], [6.35, 0.97, 14.07], [5.31, 2.83, 5.49], [4.91, 8.32, 3.05], [6.55, 11.9, 8.56], [12.43, 11.44, 0.98], [6.62, 13.97, 5.53], [0.44, 5.39, 4.44], [10.47, 8.66, 14.33], [4.02, 9.79, 12.36], [0.45, 2.66, 13.6], [8.87, 7.47, 6.24], [11.69, 12.94, 5.51], [13.3, 10.77, 4.31], [12.82, 0.62, 7.99], [3.22, 11.52, 8.95], [13.93, 8.23, 9.78], [0.4, 9.78, 7.44], [4.52, 6.53, 11.41], [11.2, 5.02, 5.17], [3.97, 5.1, 4.24], [3.96, 10.75, 1.54], [0.26, 4.25, 1.72], [5.78, 13.52, 2.04], [5.48, 3.2, 11.39], [13.32, 1.52, 10.8], [9.04, 6.65, 9.14], [13.33, 13.89, 13.84], [6.85, 8.95, 10.48]], "S": [[6.23, 10.08, 12.3], [11.44, 13.22, 7.7], [2.89, 9.28, 2.83], [4.87, 10.8, 7.63], [2.33, 6.18, 5.32], [7.23, 2.14, 10.44], [4.4, 14.11, 5.86], [12.28, 13.62, 1.47], [8.38, 7.48, 11.09], [10.44, 7.83, 7.82], [0.24, 3.22, 11.47], [5.58, 8.51, 5.22], [2.81, 5.29, 10.71], [6.01, 5.13, 12.36], [0.06, 9.15, 5.34], [5.54, 5.01, 5.81], [13.01, 10.03, 8.82], [0.67, 3.31, 3.68], [0.2, 8.59, 11.9], [5.73, 1.4, 1.83], [3.11, 11.16, 13.85], [13.02, 3.2, 0.53], [12.4, 6.64, 10.3], [7.5, 6.32, 7.57], [5.12, 7.79, 9.66], [1.23, 7.88, 8.32], [3.77, 2.93, 3.87], [6.54, 13.06, 14.32], [8.08, 3.36, 9.07], [7.84, 13.17, 7.24], [9.81, 6.58, 4.41], [10.42, 10.47, 1.29], [11.57, 3.56, 3.51], [1.58, 11.67, 7.43], [8.02, 10.34, 9.18], [1.01, 0.5, 13.83], [1.93, 4.0, 0.24], [8.01, 4.31, 1.88], [4.67, 1.56, 12.69], [13.46, 1.53, 6.04], [13.87, 10.26, 2.23], [8.55, 7.57, 0.39], [2.6, 10.24, 10.66], [3.62, 7.71, 13.06], [3.73, 12.77, 2.46], [14.26, 6.33, 2.47], [11.11, 10.89, 4.87], [13.83, 12.85, 4.88], [10.9, 9.42, 12.28], [11.92, 2.22, 9.24]], "Se": [[10.21, 3.46, 6.65], [6.1, 9.72, 1.55], [3.9, 3.66, 9.68], [10.33, 0.16, 4.36], [7.65, 9.29, 5.19], [9.78, 4.54, 9.96], [9.14, 2.52, 1.35], [13.5, 11.63, 13.21], [8.37, 2.07, 13.49], [9.48, 5.51, 0.61], [4.75, 6.1, 2.24], [11.84, 0.75, 12.47], [0.2, 14.27, 9.48], [13.23, 5.76, 6.18], [12.17, 6.95, 0.02], [7.41, 1.83, 5.09], [4.36, 1.52, 7.23], [5.73, 13.03, 10.49], [3.65, 13.73, 9.67], [7.18, 12.57, 3.71]]}}, "density": {"method": "The volume that VASP's r²SCAN+rVV10 gave after the learned potential's quench.", "known_error": "It was about 4% under the measured density in 32 chalcogenide glasses and films.", "g_per_cm3": 3.02}, "thermal_conductivity": {"method": "Calculated by the harmonic theory of Allen and Feldman, in r²SCAN+rVV10 without spin, by our plane-wave PAW DFT code. That relaxed the cell's atoms again at its volume, to 0.003 eV/Å, and found its force constants by perturbation theory, at 300 eV and Γ. They were interpolated to 4×4×4 wavevectors, with the long-ranged forces of the Born charges. A mode's diffusivity sums its couplings to the others by the heat flux, and we gave that sum's delta function a Gaussian's standard deviation of 0.57 meV, which is four spacings of the lower half of the modes. The modes have Bose–Einstein statistics, and the structure is frozen at every temperature. Anharmonicity, the long free paths of sound waves, any electrons' heat and a film's interfaces are left out.", "known_error": "It usually reads low, and it failed its check on changes. For about 35 chalcogenide glasses and films at room temperature, it gave a median of about 0.75 of the measured value, and 0.6 to 1.15 for eight in ten. Most bulk selenides read about 0.7, as did Ge₂Sb₂Te₅, the best-measured film, while one laboratory's films and two Te-rich glasses mostly read high. It followed the changes among bulk Ge–Ga–Se glasses, but among like tellurides it did worse than assuming none. Other temperatures are unchecked, and many such glasses soften or crystallise below 600 K.", "at_300_k_w_per_m_k": 0.178, "along_x_y_and_z_at_300_k_w_per_m_k": [0.124, 0.201, 0.208], "by_temperature_w_per_m_k": {"100 K": 0.146, "150 K": 0.162, "200 K": 0.17, "250 K": 0.175, "300 K": 0.178, "400 K": 0.181, "500 K": 0.183, "600 K": 0.184}}, "dielectric_response": {"method": "Perturbation theory in r²SCAN+rVV10 by our DFT code, on one shifted k-point, with the ions' part from the harmonic modes at Γ. One soft mode can dominate that part in a cell.", "known_error": "These weren't checked against measurements, and defect levels in a quenched cell's gap can inflate them. In 99 chalcogenide cells the electronic constant was a median 6% above that of a method in VASP, and the static one 9%.", "electronic_dielectric_constant": 4.63, "static_dielectric_constant": 6.18, "mean_born_charges_e": {"Ge": 2.43, "S": -1.2, "Se": -0.64}}, "run_times": ["r²SCAN+rVV10 relaxation, perturbation theory with a field and Allen–Feldman sums in our DFT code (100 atoms): 742 s on 16 vCPUs (AMD EPYC)."]}